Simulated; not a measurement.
{"fragment": "AlH(N(CH3)3)", "formula": "AlC3H10N", "face": "Co(0001)", "about": "Part of a network of reactions for the thermal atomic layer deposition of Co on itself. The slab was cut from the crystal at rev-vdW-DF2's lattice (a = 2.478, c = 4.003 Å), and is 6.0 Å thick, with its lowest 50% of atoms held. It's a magnet in rev-vdW-DF2, with up to 1.7 μB on an atom, and the learned potentials that proposed its structures take no spin. In rev-vdW-DF2's tests of this slab with Cl, CO and an adatom, a finer k-mesh than the energies' moved an energy of adsorption by up to 0.02 eV (1.2%), a wider cell (where the site was the same) by 0.01 eV (0.7%), and more held layers by 0.02 eV (0.9%), where the percentages are of those energies' mean size. r²SCAN+rVV10 makes the clean slab a stronger magnet than rev-vdW-DF2 does (1.80 μB an atom against 1.67), and can stand apart on it: counted from CH₄ and H₂, it puts a C atom 0.67 eV higher, against at most 0.13 on the pure metals without spin.", "method": "Plane-wave PAW DFT. rev-vdW-DF2 made the structures and vibrations, from starts that learned potentials proposed, and r²SCAN+rVV10, optB88-vdW and RPBE are single points on those structures. optB88-vdW is close kin to rev-vdW-DF2, so their agreement shows little, and RPBE has no dispersion, so it binds large fragments too weakly. A star marks what is adsorbed. Each fragment is alone in its cell on a clean face, where a film that grows is crowded and rough. Energies are electronic, with no zero-point energy unless they say so. The slab is Co64, with its lowest 32 atoms held, in a cell of 0.85 nm² by 25 Å, with a dipole correction. Its k-mesh is 2×2 shifted for structures and 3×3 shifted for energies, which are extrapolated from a Gaussian smearing of 0.2 eV. Each energy had a search for lower electronic states. rev-vdW-DF2's also tested for a magnet, and the other methods have spin only where it found one. Free molecules and solids were relaxed in rev-vdW-DF2 too, in cells and meshes of their own, and each method has one cutoff for them and the slab. Atoms count as bonded within 1.22 times the sum of their covalent radii plus 0.1 Å, and hollows of different stacking aren't told apart. Wavenumbers are with the slab held still, so by the reduced mass the stretch of a bond to one of its atoms is too low, by up to about half where that atom is much the lighter.", "search": "The learned potential PET-MAD relaxed 112 starts, which were made by docking it at random sites. It then tried 96 changes to the lowest. Another learned potential relaxed 144 more starts. DFT relaxed 3 of the proposed structures.", "known_errors": ["Against 9 binding energies of H, O and small molecules on Ru, Rh and Ir, derived from measurements, the mean absolute error was 0.33 eV (29% of the mean size) in rev-vdW-DF2, 0.49 (43%) in r²SCAN+rVV10, 0.33 (29%) in optB88-vdW and 0.29 (25%) in RPBE. In rev-vdW-DF2, all of them were too strong. RPBE's error is mostly that of NH₃ and two alkanes, which it binds too weakly or not at all. In rev-vdW-DF2, 7 differences between them of over 0.2 eV (0.61 on average) were 25% off, and 100% had the right sign. So rev-vdW-DF2 missed our pass mark (0.2 eV and 25%, with differences under 50% off and 85% right in sign). Trends between faces are barely tested. No measured case had a halogen, a precursor or a large ligand, or was on Mo or a compound.", "In all 26 whole reactions that were checked against tabulated enthalpies (of metal halides, carbonyls and RuO₄), all four methods put the way from the gaseous precursor to the film too far uphill, by a mean 1.6 to 1.9 eV a molecule (47% to 57% of the mean size). Their spread doesn't show this error, and how it's shared among the steps is unknown.", "A random 75 early fragments were searched again, about three times as hard and from another seed. In rev-vdW-DF2 that found a state over 0.1 eV lower (3% of a mean formation energy) in 6 of them, by at most 0.8 eV. The larger ones among them had had about 50 to 65 starts on PET-MAD, where later ones have 112."], "first_starts_that_became_something_else_on_PET-MAD": {"Al(N(CH3)3)* + H*": 65, "Al(CH3N(CH2)CH3)* + 2 H*": 2}, "formation_energy_eV": {"reaction": "Al(solid) + 3 CH4(g) + NH3(g) → AlH(N(CH3)3)* + 2.5 H2(g)", "rev-vdW-DF2": 0.54, "r²SCAN+rVV10": 0.91, "optB88-vdW": 0.44, "RPBE": 2.19, "range": "1.75 eV, 172% of their mean size (0.47 eV without RPBE)", "signs": "agree"}, "in_rev-vdW-DF2": {"bonded": "Al to 3 Co; H to 1 Co", "bonds_to_the_slab_Å": {"Al1–Co(s)": [2.29, 2.31, 2.31], "H15–Co(s)": [1.59]}, "own_bonds_Å": {"Al1–N6": 2.01, "C2–N6": 1.49, "N6–C7": 1.49, "N6–C11": 1.49, "Al1–H15": 1.88}, "bader_charge_e": 1.22, "bader_charges_e": {"Al1": 1.73, "C2": 0.28, "N6": -1.16, "C7": 0.27, "C11": 0.27}, "work_function_eV": {"clean": 5.21, "with_it": 2.55}, "d_band_centre_of_the_bonded_atoms_when_clean_eV": -1.39, "moment_of_the_cell_μB": {"clean": 106.89, "with_it": 105.15}, "largest_move_of_a_slab_atom_Å": 0.11, "wavenumbers_cm-1": "39 44 51 127 141 148 224 231 254 276 281 332 402 407 408 537 728 794 977 981 1037 1082 1083 1222 1227 1228 1393 1394 1423 1431 1432 1434 1451 1452 1462 1527 2924 2925 2931 3009 3010 3011 3035 3037 3039", "poses_and_their_eV_above_it_on_the_structures_mesh": [["Al to 3 Co; H to 1 Co", 0.0], ["Al to 3 Co; H to 1 Co", 0.02]], "structure_Å": "Al1 0.00 0.00 1.72; C2 1.00 0.64 4.33; H3 1.93 0.13 4.02; H4 0.92 0.63 5.43; H5 1.02 1.67 3.97; N6 -0.16 -0.06 3.73; C7 -0.19 -1.49 4.15; H8 -0.31 -1.55 5.24; H9 -1.03 -2.00 3.65; H10 0.74 -1.98 3.84; C11 -1.43 0.61 4.11; H12 -1.41 1.65 3.76; H13 -2.27 0.10 3.63; H14 -1.55 0.58 5.21; H15 1.62 -0.93 1.61; Co(s) -1.28 -0.77 -0.04; Co(s) 1.35 -0.77 0.05; Co(s) 0.03 1.51 -0.03"}, "run_times": ["a search for a fragment's poses with the learned potential PET-MAD (79 atoms): 675 s on 16 vCPUs (Intel Xeon).", "relaxations with a learned potential, and not DFT (79 atoms): 26 s on one shared H100.", "rev-vdW-DF2 relaxation of a slab, 4 runs (64 to 79 atoms): 82 to 1,193 s each on 16 vCPUs (AMD EPYC, Intel Xeon).", "rev-vdW-DF2 single point on a slab, with a search for lower electronic states, 3 runs (64 to 79 atoms): 125 to 431 s each on 16 vCPUs (AMD EPYC, Intel Xeon).", "r²SCAN+rVV10 single point on a slab, with a search for lower electronic states, 2 runs (64 to 79 atoms): 301 to 1,130 s each on 16 vCPUs (AMD EPYC, Intel Xeon).", "optB88-vdW single point on a slab, with a search for lower electronic states, 2 runs (64 to 79 atoms): 136 to 201 s each on 16 vCPUs (AMD EPYC).", "RPBE single point on a slab, with a search for lower electronic states, 2 runs (64 to 79 atoms): 103 to 139 s each on 16 vCPUs (AMD EPYC).", "rev-vdW-DF2 force constants of an adsorbate by finite differences in the DFT code, 3 runs (79 atoms): 771 to 883 s each on 16 vCPUs (AMD EPYC, Intel Xeon)."]}